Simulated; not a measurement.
{"formula": "CsTbZnTeSe2", "space_group": "Cmcm", "property": "refractive index and optical absorption", "method": {"name": "r²SCAN+rVV10 by independent particles, moved to HSE06's gap, without excitons, local fields, phonons or spin–orbit coupling", "program": "our DFT code", "known_error": "We have no test with 4f electrons held in the core, and in our tests on 54 other crystals with direct gaps over 1.2 eV, it missed the refractive index measured below the gap by 3% on average."}, "notes": ["If p, d or f levels of Te form a band edge, spin–orbit coupling mixes them, which can brighten a weak or forbidden transition, though not one that parity forbids, and can shrink the spread between polarisations. The 4f electrons of Tb are held in the core, so every transition from or to them is missing, and the real crystal can absorb light below these onsets.", "The onsets share the error of HSE06's gap. In our tests on six semiconductors with 4f electrons in the core, HSE06's gap was narrower than the measured one, mostly an edge of absorption, by 0.35 eV on average and by up to 0.6.", "Coordinates of k are in the reciprocal axes of the conventional cell.", "The remaining notes are on the crystal's structure and ground state.", "Tb is calculated as trivalent, with its 4f electrons held in the core, so their moment and levels are left out. Its PAW file is pslibrary's, regenerated with an added f projector that was set by agreement with VASP.", "The gap in r²SCAN+rVV10 is usually too narrow, but the 4f levels that are left out, above all Pr's and Tb's, can really lie inside a wide gap, and make the real one narrower still.", "With spin–orbit coupling a gap in r²SCAN+rVV10 is usually too narrow, so it needn't be nearer the real one than the gap without.", "The ground state's values with spin–orbit coupling are our DFT code's without it, plus the changes that VASP finds in r²SCAN, since our DFT code can't add it with our PAW files that hold 4f electrons in the core."], "caution": "The crystal's structure or ground state is in some doubt; see the notes after the results.", "structure": {"cell": {"a": 4.213, "b": 16.527, "c": 11.352}, "sites": [["Cs", "4c", 0, 0.2379, 0.25], ["Tb", "4a", 0, 0, 0], ["Zn", "4c", 0, 0.5305, 0.25], ["Te", "4c", 0, 0.9279, 0.25], ["Se", "8f", 0, 0.3908, 0.5683]], "relaxed_in": "r²SCAN+rVV10", "starting_structure": "a calculated one from the Open Quantum Materials Database"}, "values": {"refractive_index_at_long_wavelengths": 2.35, "electronic_permittivity": 5.5, "refractive_index_at_589_nm": 2.51, "refractive_index_at_589_nm_by_polarisation": {"along a": 2.57, "along b": 2.38, "along c": 2.57}, "birefringence_at_long_wavelengths": 0.14, "birefringence_at_589_nm": 0.198, "abbe_number": 10, "onset_of_direct_absorption_at_1_per_μm_eV": 3.19, "onset_above_band_gap_eV": 0.53, "onset_of_direct_absorption_at_10_per_μm_eV": 3.59, "direct_absorption_at_589_nm_per_μm": 0, "efficiency_of_an_ideal_solar_cell_0.5_μm_thick_by_direct_absorption_percent": 3.8}, "ground_state": {"method": "r²SCAN+rVV10", "program": "our DFT code", "energy_above_hull_meV_per_atom": 20, "magnetic_order_without_4f_moments": "none"}, "notes_on_the_results": {"notes": ["Every transition is moved up by 0.42 eV, which makes the least direct gap 2.76 eV, as in HSE06. The band gap in HSE06 is 2.66 eV, and without phonons nothing is absorbed between the two.", "The transition across r²SCAN+rVV10's least direct gap, at the zone-boundary point k = (0, 1, 0), is weak: its Kane energy 2|p|²/m is 0.13 eV, as a mean over polarisations (0.39 along a, 0.00 along b and 0.00 along c). The first transition at that point whose mean Kane energy is 1 eV or more lies 0.88 eV higher.", "Direct absorption that is under 1 per μm, but can still matter in a thick piece, begins at the least direct gap of 2.76 eV.", "Some polarisation reaches 1 per μm at 3.01 eV, and at 3.39 eV all of them do, a spread of 0.38 eV. By axis, it is first reached at 3.01 eV along a, 3.34 eV along b and 3.39 eV along c.", "Up to 10 eV, the mean ε₂, smoothed by 0.1 eV, has peaks of 8.9 at 4.3 eV and 7.6 at 7.1 eV.", "Sunlight (AM1.5G) offers 4.4 mA/cm² above the band gap of 2.66 eV, of which a film 500 nm thick on a mirror, with no reflection at its front, absorbs 1.8 by direct transitions. With only the radiative loss of a perfect absorber with that gap, a film's efficiency would be 3.8%.", "Spin–orbit coupling, which is left out, narrows the least direct gap by an estimated 0.18 eV, and may move the onsets by as much. The Abbe number would be lower, with the edge so near to blue light.", "The remaining notes are on the crystal's structure and ground state.", "The ground state's band edges weren't searched for again with spin–orbit coupling, so its gap with that may be too wide."]}, "run_times": {"this_property": ["Our DFT code, HSE06 single point with band energies (12 atoms, 24 k-points, bands at 3 k-points): 1.8 min on 16 vCPUs (Intel Xeon).", "Our DFT code, r²SCAN+rVV10 single point with independent-particle optics (12 atoms, 81 k-points, 159 bands, k·p interpolation between the k-points): 3.8 min on 4 vCPUs (Intel Xeon).", "Our DFT code, r²SCAN+rVV10 single point with independent-particle optics (12 atoms, 81 k-points, 1 k-point for the optics, 34 empty bands): 79 s on 4 vCPUs (Intel Xeon).", "Together these used 49 vCPU-minutes."]}}